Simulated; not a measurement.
{"formula": "Na2NbBr6", "space_group": "R-3", "property": "band gap", "method": {"name": "HSE06, without phonons or spin–orbit coupling", "program": "dft", "known_error": "In our one test on a magnet of a 4d or 5d metal HSE06's gap was about 2 eV wider than the measured one, and in 44 magnetic insulators of 3d metals it missed by 0.7 eV on average."}, "notes": ["The least direct gap is taken within one spin.", "HSE06's band edges were sought on its k-mesh, at points where the ground state's bands lie at or near their edges, and where its own levels pointed to a narrower gap. So a place that symmetry doesn't fix is usually taken from those bands, and is only rough.", "An atomic sphere holds only a third to three quarters of a 4d or 5d ion's spin.", "Coordinates of k are in the reciprocal axes of the conventional cell.", "The remaining notes are on the crystal's structure and ground state.", "r²SCAN+rVV10 can choose the wrong magnetic order, or give one to a crystal that really has none."], "values": {"band_gap_eV": 1.39, "gap_type": "indirect", "valence_top_at": "near k = (0.27, 0.18, 1.39)", "conduction_bottom_at": "zone-boundary point k = (0.5, 0, 0.5)", "least_direct_gap_eV": 1.52, "least_direct_gap_at": "near k = (0.11, 0.44, 0)", "sizes_of_the_largest_moments_within_atomic_spheres_μB": {"Nb": 0.7}}, "structure": {"cell": {"a": 7.058, "c": 18.292}, "sites": [["Na", "6c", 0, 0, 0.2003], ["Nb", "3a", 0, 0, 0], ["Br", "18f", 0.0112, 0.3946, 0.7473]], "relaxed_in": "r²SCAN+rVV10", "starting_structure": "a calculated one from the Alexandria database"}, "ground_state": {"method": "r²SCAN+rVV10", "program": "dft", "energy_above_hull_meV_per_atom": 50, "band_gap_eV": 0.32, "magnetic_order": "ferromagnetic"}, "notes_on_the_results": {"notes": ["Both edges belong to the majority spin."]}, "run_times": {"this_property": ["HSE06 single point with band energies (9 atoms, 3×3×3 k-mesh, bands at 5 k-points, spin-polarised): 26 s on 16 vCPUs (Intel Xeon)."]}}